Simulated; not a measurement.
{"formula": "HfGe", "space_group": "Fm-3m", "property": "phonon spectrum", "method": {"name": "harmonic phonons by finite displacements in r²SCAN", "program": "The DFT code for the forces and phonopy 4.13 for the interpolation, with our own scripts for the force constants and sums", "known_error": "In our tests on crystals that r²SCAN makes metals without moments, the entropy at 298 K was typically 2% from the measured one and at worst 13% too low (13 crystals), the highest optical frequency at Γ, without any longitudinal shift, typically 4% and at worst 14% (14), and the zone's boundary wasn't tested."}, "notes": ["The force constants are from frozen waves at 6 distinct wavevectors, on a superlattice that is at least 10 Å across.", "The electrons are smeared by 0.15 eV, which weakens any anomaly that comes from the Fermi surface.", "The sums over the modes are given whether or not the crystal survives to each temperature, and leave out anharmonicity, thermal expansion and the electrons' part.", "The k-points can move a metal's low modes far: in our tests a denser mesh raised one by half in one metal, and made a large imaginary one real in another.", "An instability that the Fermi surface causes between the calculated wavevectors could be missed, as could a weak one to a uniform strain.", "The Debye temperature is that of a Debye spectrum with the same mean frequency, and can lie far from the usual one, which rests on the sound waves.", "The dispersion's lines are in the reciprocal axes of the conventional cell, and run from Γ up to the wave that doubles the primitive cell. A point with * is interpolated, which is least sure for the lowest branches, and can make a real mode imaginary.", "The values leave out spin–orbit coupling."], "values": {"has_imaginary_modes": false, "highest_frequency_cm-1": 228, "optical_frequencies_at_gamma_cm-1": [222, 222, 222], "frequencies_at_zone_boundary_cm-1": {"X": [76, 76, 80, 217, 217, 222], "L": [112, 112, 158, 201, 201, 228]}, "dispersion_cm-1": {"(ζ, 0, 0)": {"ζ = 0": [0, 0, 0, 222, 222, 222], "ζ = 1/4*": [30, 30, 74, 219, 221, 221], "ζ = 1/2": [54, 54, 122, 210, 220, 220], "ζ = 3/4*": [70, 70, 109, 214, 218, 218], "ζ = 1": [76, 76, 80, 217, 217, 222]}, "(ζ, ζ, 0)": {"ζ = 0": [0, 0, 0, 222, 222, 222], "ζ = 1/4*": [40, 63, 93, 215, 221, 222], "ζ = 1/2": [70, 112, 141, 204, 221, 225], "ζ = 3/4*": [82, 102, 113, 212, 223, 225], "ζ = 1": [76, 76, 80, 217, 217, 222]}, "(ζ, ζ, ζ)": {"ζ = 0": [0, 0, 0, 222, 222, 222], "ζ = 1/8*": [35, 35, 58, 220, 220, 223], "ζ = 1/4*": [68, 68, 108, 215, 215, 225], "ζ = 3/8*": [98, 98, 144, 206, 206, 228], "ζ = 1/2": [112, 112, 158, 201, 201, 228]}}, "density_of_states": {"bin_width_cm-1": 20, "percent_of_modes": [0, 1, 3, 8, 15, 12, 9, 2, 0, 0, 29, 21]}, "mean_frequency_cm-1": 158, "mean_frequency_by_element_cm-1": {"Hf": 116, "Ge": 200}, "debye_temperature_of_the_mean_frequency_K": 303, "widest_gap_cm-1": 43, "branch_groups": [{"branches": 3, "range_cm-1": [0, 158], "kinetic_energy_percent": {"Hf": 87, "Ge": 13}}, {"branches": 3, "range_cm-1": [201, 228], "kinetic_energy_percent": {"Ge": 87, "Hf": 13}}], "zero_point_energy_meV_per_atom": 29.3, "vibrational_free_energy_meV_per_atom": {"50 K": 29, "100 K": 25, "200 K": 5, "298 K": -26, "600 K": -165, "1000 K": -408}, "vibrational_entropy_J_per_K_mol_atoms": {"50 K": 3.8, "100 K": 12.1, "200 K": 25.7, "298 K": 34.9, "600 K": 51.8, "1000 K": 64.4}, "isochoric_heat_capacity_J_per_K_mol_atoms": {"50 K": 7.7, "100 K": 16.4, "200 K": 22.1, "298 K": 23.6, "600 K": 24.6, "1000 K": 24.8}, "isochoric_specific_heat_at_298_K_J_per_g_K": 0.188, "mean_on_site_force_constant_N_per_m": {"Hf": 164, "Ge": 180}, "rms_displacement_along_one_axis_at_298_K_Å": {"Hf": 0.071, "Ge": 0.069}, "rms_displacement_along_one_axis_at_0_K_Å": {"Hf": 0.031, "Ge": 0.037}}, "structure": {"cell": {"a": 5.417}, "sites": [["Hf", "4a", 0, 0, 0], ["Ge", "4b", 0.5, 0.5, 0.5]], "relaxed_in": "r²SCAN", "starting_structure": "a calculated one from the Open Quantum Materials Database"}, "ground_state": {"method": "r²SCAN", "program": "dft", "energy_above_hull_meV_per_atom": 6, "magnetic_order": "none"}, "notes_on_the_results": {"notes": ["The zone's boundary is listed only where a wave doubles the cell. The softest mode there has 81% of its kinetic energy on Hf and 19% on Ge, and moves the atoms mostly across the wavevector. Hf moves furthest."]}, "run_times": {"this_property": ["r²SCAN single point (2 atoms, 20×20×20 k-mesh): 20 s on 4 vCPUs (Intel Xeon).", "r²SCAN single point, 8 runs: from 36 s (2 atoms, 20×20×20 k-mesh) to 4.3 min (8 atoms, 2,000 k-points) on 16 vCPUs (Intel Xeon), summing to 14 min.", "phonopy, phonon spectrum and thermal properties from given force constants (2 atoms): 2 s on 4 vCPUs (AMD EPYC).", "phonopy, phonon density of states from given force constants (2 atoms): 2 s on 4 vCPUs (AMD EPYC).", "phonopy, phonon dispersion from given force constants (2 atoms): 2 s on 4 vCPUs (AMD EPYC).", "Together these used 3.7 vCPU-hours."]}}